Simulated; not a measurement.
{"subject": "A step of wet etching: the Si–O bond of SiF₃–OSO₂OH, attacked in water by HF with H₃O⁺, with 3 further water molecules", "context": "The cluster is a free molecule that stands for one site of SiO₂ in sulfuric acid, with no lattice to hold it. The etchant is met in acidified HF. Clusters and etchants are crossed systematically, so this needn't be a workable etch, and one step's rate isn't a film's etch rate.", "cluster_smiles": "O=S(=O)(O)[O:2][Si:1](F)(F)F", "etchant_smiles": "[FH:3].[OH3+]", "numbered_atoms": "1 is the centre, 2 leaves it, and 3 or an atom like it attacks. Protons on N, O, S and halogens are free to move, so the names are of the starting forms.", "total_charge": 1, "method": {"search": "A learned potential (OrbMol-v2), with a correction for the solvent that we fitted to DFT, searched at random for the complexes, intermediates and saddles, with protons passing directly or by way of the other molecules. It kept only paths on which the named etchant breaks the named bond, though a water may bind the centre too, and which leave the cluster's other bonds whole. So an attack by another of the molecules, on another bond or on a capping group may be faster. Most of that search ran on a quicker network that we taught to copy the potential, which then refined the lowest. All structures are closed shells, so no path by way of radicals, or of the solid's own electrons and holes, was searched.", "structures_and_vibrations": "B3LYP-D4 in PySCF, in a C-PCM continuum of water with SMD's radii (but at least 2 Å for metals), then converged the lowest candidates, followed each saddle downhill to both its ends by relaxations in short steps, and gave the vibrations, by differences of its forces. Its basis is def2-SVP on H to F, and def2-TZVP on heavier atoms without the main groups' f functions, with diffuse functions on N, chalcogens and halogens. Every structure, vibration and energy here is from DFT or beyond. ", "energies": "Final energies are single points by PySCF, in the def2-TZVPD basis with density fitting, in SMD's continuum of water at 25 °C, with SMD18's radii for Br and I and at least 2 Å for each metal. Elements past Kr have def2's scalar-relativistic core potentials, and there is no other relativity, no spin–orbit coupling and no counterpoise correction. The second continuum is C-PCM, with 1.2 times the van der Waals radii (1.32 Å for H, and at least 2.4 Å for metals) and no surface tensions. The values in a vacuum are on the same structures. There most ions with two or more negative charges don't bind their last electrons, which only the basis holds in. CCSD(T) is a composite estimate of its basis limit in a vacuum, with ωB97M-V's solvation energy added: Hartree–Fock in quadruple zeta, MP2's correlation extrapolated from triple and quadruple zeta (both by PySCF), and Psi4's DLPNO-CCSD(T) less its local MP2 in triple zeta, with its normal cut-offs, but for a tight one on pairs and looser ones on triples. The bases are jun-cc-pV(n+d)Z for H, B to F and Al to Cl, cc-pwCVnZ for the d block, and aug-cc-pwCVnZ less its highest diffuse shell for the heavier p block, with core potentials from Cu on. The d block's outer cores and the heavier p block's d shells are correlated, and other cores are frozen. On 14 small reactions of ours, the local approximation was 0.014 eV (0.6% of their mean size) from canonical CCSD(T) on average, and at most 0.04 eV (3%), and bound every complex a little too weakly.", "charges_and_bond_orders": "Charges, Wiberg's bond orders (both in intrinsic atomic orbitals) and frontier levels are ωB97M-V's in SMD. Atoms are numbered by their lines in that point's own structure, and angles are in degrees.", "free_energies": "A free energy adds to each method's energy the zero-point and thermal terms of a rigid rotor and harmonic oscillator, with Grimme's free-rotor entropy for soft modes, at 1 mol/L. Each state is the lowest arrangement that was found for it, with no symmetry number or entropy of conformers, so values are for one bond. Changes of conformer and of hydrogen bonds, the moves of protons away from an intermediate's centre or within the reactants' and products' complexes, and a metal's uptake of water are all taken to be fast.", "barriers_and_rates": "The barrier is the largest rise in free energy along the path, from the separate reactants, their complex, or any intermediate that is reached before that rise's top. B3LYP-D4, with estimated thermal terms, judges which minima off the path are so reached. But where such a minimum seemed deep enough to raise the barrier, and its way in lay within about 30 kJ/mol of that top, ωB97M-V at 25 °C settles it for all methods. Every method's barrier is along the path that is lowest by ωB97M-V, which needn't be its own lowest. Rates are Eyring's, with no tunnelling or recrossing. The continuum is that of pure water at 25 °C at every temperature, which is a rough stand-in for a hot or concentrated bath, and its own entropy is counted in the energy. Bringing molecules together costs a gas's entropy here, so a barrier from the separate reactants probably grows too fast with temperature, by roughly 15 kJ/mol in 100 K, and these rates give no reliable activation energy."}, "known_errors": "These calculations missed their check against measurements, in every method. On 31 measured rates of molecules in water, ωB97M-V's barriers are 13 kJ/mol (17%) off on average, which is over a hundredfold in rate. It orders 49 of 53 clearly different pairs of molecules' rates rightly, but its differences are about as far off as the measured ones are large. Against 19 etch rates of Si, Ge and their compounds, each taken as one site's barrier, it's 27 kJ/mol (30%) off, and orders only 16 of 21 clear pairs rightly, so it doesn't predict selectivities. Its 22 activation energies are 30 kJ/mol (51%) too low on average. No molecule tested an oxidation, fluoride's attack on Si, or any bond of Si or Ge but Si–O, and nothing tested HfO₂, ZrO₂, a low-k film or any III–V compound but AlN. For Si–O bonds, ωB97M-V's barriers are 13 kJ/mol (19%) too high on average for four methylsiloxanes with H₃O⁺ and OH⁻, but 30 (30%) too low against six etch rates of silica. In our own tests, three new searches in place of the one, with an earlier and less thorough way of following them up, moved 102 barriers by 4 kJ/mol (6%) on average, 13 of them by over 10, and by at most 26. Converging and vibrating the structures again in a triple-zeta basis on every atom moved 21 smaller cases' barriers by 1.2 kJ/mol (1.4%) on average, and by at most 4. The forces leave out the grid's response. Adding it, on a finer grid, moved 34 structures' free energies by 0.3 kJ/mol on average (0.4% of a typical barrier), and by at most 3.", "separate_reactants": {"about": "The zero of every level is the cluster alone at 1 mol/L, and the etchant together with its waters at 1 mol/L, each in the continuum. That leaves out the coming together of HF and H₃O⁺ from a dilute bath, whose free energy is +21 kJ/mol by ωB97M-V at 1 mol/L, from three waters round each.", "cluster": {"centre": "Si6", "centre's_charge": 2.18, "centre's_neighbours": [{"atoms": "Si6–O5", "group": "O(S), which leaves", "length_ang": 1.633, "bond_order": 0.69, "charge": -0.94, "hydrogen_bonds_accepted": 0}, {"atoms": "Si6–F7", "group": "F", "length_ang": 1.571, "bond_order": 0.69, "charge": -0.55, "hydrogen_bonds_accepted": 0, "angle_from_the_leaving_atom": 111}, {"atoms": "Si6–F8", "group": "F", "length_ang": 1.572, "bond_order": 0.69, "charge": -0.55, "hydrogen_bonds_accepted": 0, "angle_from_the_leaving_atom": 111}, {"atoms": "Si6–F9", "group": "F", "length_ang": 1.569, "bond_order": 0.69, "charge": -0.55, "hydrogen_bonds_accepted": 0, "angle_from_the_leaving_atom": 107}], "highest_filled_eV": -12.368, "lowest_empty_eV": 0.474}, "etchant_with_its_waters": {"molecules": "HF + H₃O⁺ + 3 H₂O", "highest_filled_eV": -12.274, "imaginary_modes_counted_as_real_per_cm": ["30i"]}}, "mechanism": "associative: the centre takes a new group, and the bond breaks afterwards", "lowest_path_found": [{"point": "the reactants' complex", "molecules": "SiSO₄F₃⁻ + F⁻ + 3 H₃O⁺ + H₂O", "free_energy_at_25_C_kJ_per_mol": {"ωB97M-V": -5.4, "PBE0-D3(BJ)": -9.2, "r²SCAN-D4": -10.0, "LC-ωPBE-D3(BJ)": -5.4, "ωB97M-V in C-PCM": 26.6}, "energy_without_thermal_terms_by_ωB97M-V_kJ_per_mol": -80.2, "centre": "Si6", "centre's_charge": 2.14, "centre's_neighbours": [{"atoms": "Si6–O5", "group": "O(S), which leaves", "length_ang": 1.614, "bond_order": 0.74, "charge": -0.96, "hydrogen_bonds_accepted": 0}, {"atoms": "Si6–F7", "group": "F", "length_ang": 1.575, "bond_order": 0.68, "charge": -0.56, "hydrogen_bonds_accepted": 0, "angle_from_the_leaving_atom": 108}, {"atoms": "Si6–F8", "group": "F", "length_ang": 1.579, "bond_order": 0.67, "charge": -0.56, "hydrogen_bonds_accepted": 0, "angle_from_the_leaving_atom": 112}, {"atoms": "Si6–F9", "group": "F", "length_ang": 1.577, "bond_order": 0.67, "charge": -0.56, "hydrogen_bonds_accepted": 0, "angle_from_the_leaving_atom": 113}]}, {"point": "saddle 1", "what": "Between the two ends of its descents, Si6–F10 forms and H24 moves from F10 to O14.", "unstable_mode_per_cm": "216i", "that_mode_mostly_changes": ["Si6–F10", "F10–H24", "O14–H24"], "free_energy_at_25_C_kJ_per_mol": {"ωB97M-V": 11.0, "PBE0-D3(BJ)": 13.1, "r²SCAN-D4": 7.3, "LC-ωPBE-D3(BJ)": 14.7, "ωB97M-V in C-PCM": 49.6}, "energy_without_thermal_terms_by_ωB97M-V_kJ_per_mol": -62.9, "centre": "Si6", "centre's_charge": 2.1, "centre's_neighbours": [{"atoms": "Si6–O5", "group": "O(S), which leaves", "length_ang": 1.633, "bond_order": 0.7, "charge": -0.95, "hydrogen_bonds_accepted": 0}, {"atoms": "Si6–F7", "group": "F", "length_ang": 1.584, "bond_order": 0.66, "charge": -0.56, "hydrogen_bonds_accepted": 0, "angle_from_the_leaving_atom": 118}, {"atoms": "Si6–F8", "group": "F", "length_ang": 1.582, "bond_order": 0.67, "charge": -0.56, "hydrogen_bonds_accepted": 0, "angle_from_the_leaving_atom": 114}, {"atoms": "Si6–F9", "group": "F", "length_ang": 1.605, "bond_order": 0.63, "charge": -0.59, "hydrogen_bonds_accepted": 0, "angle_from_the_leaving_atom": 104}, {"atoms": "Si6–F10", "group": "F", "length_ang": 2.306, "bond_order": 0.17, "charge": -0.56, "hydrogen_bonds_accepted": 2, "angle_from_the_leaving_atom": 79}], "other_changing_bonds": [{"atoms": "F10–H24", "length_ang": 1.191, "bond_order": 0.36}, {"atoms": "O14–H24", "length_ang": 1.162, "bond_order": 0.46}]}, {"point": "intermediate 1", "what": "an adduct", "molecules": "SiHSO₄F₄⁻ + 2 H₃O⁺ + 2 H₂O", "free_energy_at_25_C_kJ_per_mol": {"ωB97M-V": -36.2, "PBE0-D3(BJ)": -30.4, "r²SCAN-D4": -30.9, "LC-ωPBE-D3(BJ)": -32.6, "ωB97M-V in C-PCM": -4.1}, "energy_without_thermal_terms_by_ωB97M-V_kJ_per_mol": -115.4, "centre": "Si6", "centre's_charge": 2.08, "centre's_neighbours": [{"atoms": "Si6–O5", "group": "O(S), which leaves", "length_ang": 1.831, "bond_order": 0.46, "charge": -0.93, "hydrogen_bonds_accepted": 0}, {"atoms": "Si6–F7", "group": "F", "length_ang": 1.616, "bond_order": 0.62, "charge": -0.59, "hydrogen_bonds_accepted": 0, "angle_from_the_leaving_atom": 89}, {"atoms": "Si6–F8", "group": "F", "length_ang": 1.61, "bond_order": 0.62, "charge": -0.59, "hydrogen_bonds_accepted": 0, "angle_from_the_leaving_atom": 89}, {"atoms": "Si6–F9", "group": "F", "length_ang": 1.632, "bond_order": 0.58, "charge": -0.57, "hydrogen_bonds_accepted": 1, "angle_from_the_leaving_atom": 84}, {"atoms": "Si6–F10", "group": "F", "length_ang": 1.649, "bond_order": 0.58, "charge": -0.62, "hydrogen_bonds_accepted": 0, "angle_from_the_leaving_atom": 175}]}, {"point": "saddle 2", "what": "Between the two ends of its descents, Si6–O5 breaks.", "unstable_mode_per_cm": "53i", "that_mode_mostly_changes": ["O5–Si6"], "free_energy_at_25_C_kJ_per_mol": {"ωB97M-V": -30.4, "PBE0-D3(BJ)": -23.5, "r²SCAN-D4": -25.7, "LC-ωPBE-D3(BJ)": -22.8, "ωB97M-V in C-PCM": -3.7}, "energy_without_thermal_terms_by_ωB97M-V_kJ_per_mol": -106.2, "centre": "Si6", "centre's_charge": 2.13, "centre's_neighbours": [{"atoms": "Si6–O5", "group": "O(S), which leaves", "length_ang": 2.262, "bond_order": 0.23, "charge": -0.94, "hydrogen_bonds_accepted": 1}, {"atoms": "Si6–F7", "group": "F", "length_ang": 1.586, "bond_order": 0.66, "charge": -0.57, "hydrogen_bonds_accepted": 0, "angle_from_the_leaving_atom": 82}, {"atoms": "Si6–F8", "group": "F", "length_ang": 1.584, "bond_order": 0.66, "charge": -0.56, "hydrogen_bonds_accepted": 0, "angle_from_the_leaving_atom": 81}, {"atoms": "Si6–F9", "group": "F", "length_ang": 1.586, "bond_order": 0.65, "charge": -0.57, "hydrogen_bonds_accepted": 0, "angle_from_the_leaving_atom": 78}, {"atoms": "Si6–F10", "group": "F", "length_ang": 1.609, "bond_order": 0.62, "charge": -0.59, "hydrogen_bonds_accepted": 0, "angle_from_the_leaving_atom": 177}], "other_imaginary_modes_counted_as_real_per_cm": ["22i"]}, {"point": "the products' complex", "molecules": "HSO₄⁻ + SiF₄ + 2 H₃O⁺ + 2 H₂O", "free_energy_at_25_C_kJ_per_mol": {"ωB97M-V": -35.3, "PBE0-D3(BJ)": -31.4, "r²SCAN-D4": -32.7, "LC-ωPBE-D3(BJ)": -28.8, "ωB97M-V in C-PCM": -9.1}, "energy_without_thermal_terms_by_ωB97M-V_kJ_per_mol": -109.4, "centre": "Si6", "centre's_charge": 2.19, "centre's_neighbours": [{"atoms": "Si6–O5", "group": "O(S), which leaves", "length_ang": 2.857, "bond_order": 0.07, "charge": -0.96, "hydrogen_bonds_accepted": 1}, {"atoms": "Si6–F7", "group": "F", "length_ang": 1.571, "bond_order": 0.68, "charge": -0.56, "hydrogen_bonds_accepted": 0}, {"atoms": "Si6–F8", "group": "F", "length_ang": 1.58, "bond_order": 0.67, "charge": -0.56, "hydrogen_bonds_accepted": 0}, {"atoms": "Si6–F9", "group": "F", "length_ang": 1.571, "bond_order": 0.68, "charge": -0.56, "hydrogen_bonds_accepted": 0}, {"atoms": "Si6–F10", "group": "F", "length_ang": 1.572, "bond_order": 0.68, "charge": -0.56, "hydrogen_bonds_accepted": 0}]}], "barrier": {"at_25_C_kJ_per_mol": {"ωB97M-V": 16.4, "PBE0-D3(BJ)": 22.2, "r²SCAN-D4": 17.4, "LC-ωPBE-D3(BJ)": 20.1, "ωB97M-V in C-PCM": 49.6}, "range_over_the_methods_kJ_per_mol": 33.2, "that_range_as_percent_of_ωB97M-V's_barrier": 202, "by_ωB97M-V_it_runs": "from the reactants' complex to saddle 1", "its_parts_by_ωB97M-V_kJ_per_mol": {"energy_in_a_vacuum": 86.0, "the_continuum": -68.8, "zero_point_energy": -4.9, "thermal_enthalpy": -3.0, "minus_T_times_entropy": 7.1}, "the_same_rise_by_the_structures'_B3LYP-D4_kJ_per_mol": 23.3}, "rates": [{"celsius": 25, "barrier_by_ωB97M-V_kJ_per_mol": 16.4, "log10_of_the_rate_per_second_with_1_mol_per_L_of_etchant_with_its_parts_together": {"ωB97M-V": 9.9, "PBE0-D3(BJ)": 8.9, "r²SCAN-D4": 9.8, "LC-ωPBE-D3(BJ)": 9.3, "ωB97M-V in C-PCM": 4.1}}, {"celsius": 80, "barrier_by_ωB97M-V_kJ_per_mol": 22.7, "log10_of_the_rate_per_second_with_1_mol_per_L_of_etchant_with_its_parts_together": {"ωB97M-V": 9.5, "PBE0-D3(BJ)": 9.2, "r²SCAN-D4": 10.1, "LC-ωPBE-D3(BJ)": 9.0, "ωB97M-V in C-PCM": 3.8}}], "ways_into_side_wells": [{"from": "intermediate 1", "to": "an adduct", "point": "saddle 3", "what": "Between the two ends of its descents, Si6–O11 forms.", "unstable_mode_per_cm": "51i", "that_mode_mostly_changes": ["Si6–O11"], "free_energy_at_25_C_kJ_per_mol": {"ωB97M-V": -17.3, "PBE0-D3(BJ)": -7.9, "r²SCAN-D4": -12.7, "LC-ωPBE-D3(BJ)": -12.3, "ωB97M-V in C-PCM": 17.7}, "energy_without_thermal_terms_by_ωB97M-V_kJ_per_mol": -95.5, "centre": "Si6", "centre's_charge": 2.07, "centre's_neighbours": [{"atoms": "Si6–O5", "group": "O(S), which leaves", "length_ang": 1.842, "bond_order": 0.45, "charge": -0.92, "hydrogen_bonds_accepted": 0}, {"atoms": "Si6–F7", "group": "F", "length_ang": 1.609, "bond_order": 0.62, "charge": -0.59, "hydrogen_bonds_accepted": 0, "angle_from_the_leaving_atom": 92}, {"atoms": "Si6–F8", "group": "F", "length_ang": 1.62, "bond_order": 0.61, "charge": -0.59, "hydrogen_bonds_accepted": 0, "angle_from_the_leaving_atom": 88}, {"atoms": "Si6–F9", "group": "F", "length_ang": 1.647, "bond_order": 0.58, "charge": -0.62, "hydrogen_bonds_accepted": 0, "angle_from_the_leaving_atom": 170}, {"atoms": "Si6–F10", "group": "F", "length_ang": 1.634, "bond_order": 0.58, "charge": -0.57, "hydrogen_bonds_accepted": 1, "angle_from_the_leaving_atom": 83}, {"atoms": "Si6–O11", "group": "OH₂", "length_ang": 3.094, "bond_order": 0.04, "charge": -0.68, "hydrogen_bonds_accepted": 1, "angle_from_the_leaving_atom": 76}]}], "net_reaction": {"about": "That bond's reaction with the neutral reagent, between separate molecules in the continuum with no explicit water, each at 1 mol/L but for water, which is pure. Against eight measured equilibria, ωB97M-V's net reactions are 28 kJ/mol (109%) too favourable for the four in which HF replaces a borate's OH, and 6 (47%) off on average for the rest. Against the NBS tables (Wagman et al., J. Phys. Chem. Ref. Data 11, Suppl. 2, 1982), ωB97M-V in SMD hydrates a lone HF 14 kJ/mol (43%) too weakly, and a water 4 kJ/mol (16%) too strongly, which by itself makes the side with HF too high.", "smiles": "F + O=S(=O)(O)O[Si](F)(F)F >> F[Si](F)(F)F + O=S(=O)(O)O", "free_energy_at_25_C_kJ_per_mol": {"ωB97M-V": -61.4, "PBE0-D3(BJ)": -60.6, "r²SCAN-D4": -63.9, "LC-ωPBE-D3(BJ)": -58.8, "CCSD(T)": -62.6, "ωB97M-V in C-PCM": -57.4}, "energy_without_thermal_terms_by_ωB97M-V_kJ_per_mol": -54.9}, "other_saddles_or_held_points": {"about": "These are the structures' own B3LYP-D4 energies, with no thermal terms, above the reactants' complex. None is on the paths above.", "list": [{"between": ["the products' complex", "an adduct"], "is_a_saddle": true, "energy_kJ_per_mol": 7.8, "changing_bonds_ang": ["O–Si 3.00"]}]}, "starts_in_the_search": 9491, "series": ["SiF₃ bound to a glass's dopant through O, in which what changes is the group that leaves", "SiF₃–OSO₂OH with each etchant"], "structures_ang": {"the separate cluster": ["O 1.394 1.017 0.937", "S 0.072 1.256 0.472", "O -0.309 2.484 -0.131", "O -0.877 0.892 1.655", "O -0.289 0.121 -0.589", "Si 0.321 -1.366 -0.879", "F 1.748 -1.266 -1.529", "F 0.421 -2.199 0.450", "F -0.664 -2.067 -1.879", "H -1.816 1.128 1.492"], "the reactants' complex": ["O -2.153 0.005 -1.526", "S -1.842 -1.349 -1.100", "O -0.756 -1.975 -1.849", "O -2.978 -2.200 -0.884", "O -1.188 -1.095 0.391", "Si -0.258 -2.035 1.316", "F -0.197 -1.395 2.753", "F -0.850 -3.494 1.442", "F 1.210 -2.178 0.757", "F 1.683 1.168 -1.056", "O -0.666 2.064 1.739", "O 1.541 -0.853 -2.400", "O -0.664 2.079 -0.894", "O 1.573 0.833 1.374", "H 0.733 1.350 1.637", "H -1.356 1.512 2.146", "H 1.631 0.013 -1.806", "H -1.259 1.320 -1.179", "H -0.678 2.911 2.217", "H 0.653 -1.290 -2.198", "H 2.245 -1.480 -2.147", "H -0.765 2.158 0.109", "H 0.294 1.766 -1.047", "H 1.708 0.965 0.350", "H 2.337 1.200 1.855"], "saddle 1": ["O 0.123 -1.961 -1.825", "S -1.111 -1.802 -1.055", "O -1.862 -3.016 -0.889", "O -1.909 -0.652 -1.471", "O -0.609 -1.343 0.418", "Si 0.584 -1.882 1.394", "F 2.073 -1.465 1.046", "F 0.215 -1.889 2.933", "F 0.646 -3.456 1.083", "F 0.598 0.372 1.884", "O 1.142 1.612 -0.380", "O 1.930 -0.116 -2.082", "O -1.356 1.772 -0.807", "O -1.552 1.303 2.094", "H -1.783 1.676 1.219", "H 1.107 1.200 0.523", "H 1.681 0.609 -1.388", "H -1.642 2.420 -1.478", "H 1.662 2.430 -0.305", "H 1.235 -0.856 -2.011", "H 2.796 -0.492 -1.835", "H -1.599 0.830 -1.120", "H -0.324 1.811 -0.696", "H -0.485 0.850 2.018", "H -1.561 2.044 2.727"], "intermediate 1": ["O 1.868 0.018 1.149", "S 1.464 1.404 0.953", "O 1.778 2.313 2.014", "O 2.169 1.938 -0.323", "O -0.001 1.437 0.568", "Si -1.565 1.586 1.511", "F -0.933 0.650 2.667", "F -1.340 3.178 1.597", "F -2.239 0.953 0.166", "F -3.030 1.651 2.262", "O -0.938 -0.322 -1.893", "O -0.847 -2.622 -0.695", "O 1.503 0.463 -2.358", "O 0.353 -2.051 1.505", "H 0.924 -1.225 1.359", "H 2.096 -0.303 -2.460", "H -1.336 0.275 -1.217", "H 0.014 -0.009 -2.081", "H -0.895 -1.248 -1.470", "H -0.374 -3.316 -1.188", "H -1.744 -2.971 -0.545", "H 1.566 0.955 -3.196", "H 1.962 1.369 -1.145", "H -0.141 -2.285 0.634", "H -0.313 -1.838 2.187"], "saddle 2": ["O 1.853 0.090 1.104", "S 1.328 1.425 0.804", "O 1.575 2.425 1.804", "O 2.065 1.929 -0.487", "O -0.115 1.323 0.421", "Si -1.904 1.476 1.797", "F -0.917 0.750 2.805", "F -1.665 3.020 1.534", "F -2.482 0.611 0.599", "F -3.217 1.561 2.722", "O -0.702 -0.094 -1.775", "O -1.023 -2.443 -0.707", "O 1.768 0.251 -2.527", "O 0.419 -2.021 1.391", "H 0.959 -1.162 1.261", "H 2.340 -0.535 -2.490", "H -0.601 0.474 -0.954", "H 0.207 -0.057 -2.221", "H -0.852 -1.041 -1.439", "H -0.696 -3.198 -1.228", "H -1.954 -2.643 -0.506", "H 1.946 0.670 -3.387", "H 2.002 1.282 -1.260", "H -0.173 -2.192 0.571", "H -0.160 -1.902 2.168"], "the products' complex": ["O -0.428 2.227 -2.650", "S -0.551 1.639 -1.341", "O -1.643 0.658 -1.218", "O -0.940 2.848 -0.396", "O 0.711 1.083 -0.818", "Si 2.106 -0.991 -2.202", "F 1.991 -1.418 -0.694", "F 2.894 -2.146 -2.938", "F 2.953 0.319 -2.385", "F 0.702 -0.895 -2.902", "O -0.075 -2.059 1.625", "O -1.087 2.074 2.180", "O 0.839 0.385 1.695", "O -1.505 -1.773 -0.508", "H -1.497 -0.781 -0.793", "H -0.923 2.808 2.796", "H 0.508 -0.572 1.745", "H -0.614 -2.331 2.388", "H 0.628 -2.727 1.543", "H -1.048 2.568 0.562", "H -1.945 1.697 2.443", "H 0.117 0.983 2.075", "H 0.869 0.626 0.711", "H -1.143 -2.311 -1.236", "H -0.919 -1.910 0.320"], "saddle 3": ["O -2.291 -1.237 2.219", "S -1.653 -1.032 0.957", "O -2.508 -0.839 -0.199", "O -0.803 -2.341 0.719", "O -0.655 0.100 0.960", "Si 0.544 0.746 2.200", "F -0.607 1.548 2.987", "F 0.689 -0.761 2.774", "F 1.814 1.258 3.115", "F 1.085 1.631 0.937", "O 2.234 -1.110 0.392", "O 0.253 1.569 -1.706", "O -2.242 1.166 -1.873", "O 1.318 -0.797 -1.911", "H -0.320 -2.322 -0.132", "H 1.697 -0.981 -0.940", "H 0.512 1.791 -0.786", "H 1.975 -1.945 0.815", "H 3.206 -1.107 0.395", "H -2.761 1.935 -1.568", "H -1.231 1.404 -1.820", "H -2.402 0.406 -1.230", "H 0.629 2.258 -2.280", "H 0.877 0.119 -1.903", "H 0.637 -1.462 -2.123"]}, "run_times": ["search by a learned potential (OrbMol-v2) plus a model of solvation (25 atoms): 829 s on 32 vCPUs (AMD EPYC).", "convergence of saddles, with the descents to their ends, by B3LYP-D4 in C-PCM water, in PySCF, 4 runs (25 atoms): 610 to 1,445 s each on 8 vCPUs (AMD EPYC, Intel Xeon).", "relaxation of the lowest candidates by B3LYP-D4 in C-PCM water, in PySCF, 5 runs (25 atoms): 478 to 621 s each on 8 vCPUs (AMD EPYC, Intel Xeon).", "vibrations by B3LYP-D4 in C-PCM water, in PySCF, 7 runs (25 atoms): 805 to 1,726 s each on 16 vCPUs (AMD EPYC, Intel Xeon).", "def2-TZVPD single points in PySCF, in four functionals in SMD water, and in ωB97M-V also in C-PCM and a vacuum, 9 runs (25 atoms): 532 to 739 s each on 8 vCPUs (AMD EPYC, Intel Xeon).", "search by a learned potential (OrbMol-v2) plus a model of solvation, 4 runs (2 to 10 atoms): 11 to 242 s each on 4 vCPUs (AMD EPYC, Intel Xeon).", "relaxation of the lowest candidates by B3LYP-D4 in C-PCM water, in PySCF, 9 runs (2 to 15 atoms): 12 to 310 s each on 4 vCPUs (AMD EPYC, Intel Xeon).", "vibrations by B3LYP-D4 in C-PCM water, in PySCF, 5 runs (2 to 15 atoms): 7 to 311 s each on 4 vCPUs (AMD EPYC).", "search by a learned potential (OrbMol-v2) plus a model of solvation, 2 runs (15 atoms): 225 to 392 s each on 16 vCPUs (AMD EPYC, Intel Xeon).", "def2-TZVPD single points in PySCF, in four functionals in SMD water, and in ωB97M-V also in C-PCM and a vacuum, 5 runs (2 to 15 atoms): 11 to 178 s each on 4 vCPUs (AMD EPYC, Intel Xeon)."]}